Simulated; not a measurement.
{"formula": "Pb2Cu(PO4)2", "space_group": "C2/m", "property": "orbital make-up of the electronic states", "method": {"name": "r²SCAN+U (U = 3 eV on Cu), with Löwdin's projections of the states", "program": "our DFT code", "known_error": "In our tests on eleven compounds of Cr to Ni, VASP's U, which acts on other orbitals than our DFT code's, gave the d states 1 to 9 points more of the valence edge, in one made the lowest empty state another band's, and moved the d states' centre up by up to 0.4 eV and the anion's p down by up to 0.6 in the five where those were compared, while another choice of orbitals often changes a share by 10 to 60% of itself."}, "notes": ["Our DFT code projects the states on free atoms' orbitals, made orthogonal by Löwdin's method, and our own script averages over energy, so counts and shares are approximate.", "A shell's centre is the mean energy of the middle 80% of its filled states, over all its element's atoms, and its marks are the means around their 10% and 90% points. Its count includes its share of the bonds, so a formally empty shell has one too.", "What a shell has below the lowest energy that is counted, as in the 2s bands of N, O and F, is left out, so its count can be short.", "Energies are from the valence-band top, and states are counted down to −12 eV, or −17 for Pb 6s. A shell may have gaps between its marks, so its centre is a mean and needn't be a level. Weight in a distant band can pull a mark far out, and the centre too.", "The U lowers the filled states of the shell that it acts on and raises the empty ones, so these figures depend on its size.", "The shares of the highest filled and the lowest empty state are means over any states that are degenerate with them. Those within 0.3 eV can differ, since a flatter band nearby can outweigh that state.", "The rest of the states lies in shells that aren't named, such as most elements' outer s, or in no orbital, as between the atoms. Most metals' empty p shells aren't projected on, so their neighbours' counts and shares take in part of that weight.", "These states are calculated without spin–orbit coupling, which would split Pb 6p.", "The remaining notes are on the crystal's structure and ground state.", "In our tests on ten oxides and oxychlorides of divalent Cu, the gap in r²SCAN with a U missed measured ones by 0.4 eV on average, and was from 1.0 too narrow to 0.4 too wide.", "r²SCAN+U can choose the wrong magnetic order, or give one to a crystal that really has none.", "Where Cu is beyond divalent, the gap and the moments can be false: r²SCAN with a U gave both to LaCuO₃, whose films are paramagnetic metals (Wang et al., arXiv:2504.07369, 2025)."], "caution": "The crystal's structure or ground state is in some doubt; see the notes after the results.", "values": {"filled_shells": {"Pb 6s": {"electrons_per_atom": 1.9, "centre_eV": -4.83, "lower_mark_eV": -7.3, "upper_mark_eV": -0.5}, "Pb 6p": {"electrons_per_atom": 0.8, "centre_eV": -3.27, "lower_mark_eV": -6.0, "upper_mark_eV": -1.2}, "Cu 3d": {"electrons_per_atom": 9.2, "centre_eV": -3.34, "lower_mark_eV": -5.6, "upper_mark_eV": -1.7}, "P 3p": {"electrons_per_atom": 1.0, "centre_eV": -5.04, "lower_mark_eV": -6.6, "upper_mark_eV": -2.8}, "O 2p": {"electrons_per_atom": 5.0, "centre_eV": -2.81, "lower_mark_eV": -6.4, "upper_mark_eV": -0.6}}, "shares_within_0.3_eV_of_the_valence_band_top_percent": {"O 2p": 76, "Pb 6s": 11, "Cu 3d": 8, "Pb 6p": 1, "the rest": 2}, "shares_within_0.3_eV_of_the_conduction_band_bottom_percent": {"Cu 3d": 66, "O 2p": 26, "P 3p": 1, "Pb 6p": 1, "the rest": 6}, "shares_of_the_highest_filled_state_percent": {"O 2p": 78, "Cu 3d": 12, "Pb 6s": 7, "Pb 6p": 1, "P 3p": 1, "the rest": 2}, "shares_of_the_lowest_empty_state_percent": {"Cu 3d": 67, "O 2p": 24, "P 3p": 1, "Pb 6p": 1, "the rest": 6}}, "structure": {"cell": {"a": 11.627, "b": 5.118, "c": 6.676, "beta": 105.47}, "sites": [["Pb", "4i", 0.334, 0, 0.2883], ["Cu", "2a", 0, 0, 0], ["P", "4i", 0.3583, 0, 0.7956], ["O", "4i", 0.2305, 0, 0.6531], ["O", "4i", 0.4484, 0, 0.6647], ["O", "8j", 0.1261, 0.2566, 0.0601]], "relaxed_in": "r²SCAN+U (U = 3 eV on Cu)", "starting_structure": "a calculated one, made by putting other elements into a structure from the Materials Project or the Crystallography Open Database and relaxing it with the learned potential PET-OMat"}, "ground_state": {"method": "r²SCAN+U", "program": "our DFT code", "energy_above_hull_meV_per_atom": 5, "magnetic_order": "antiferromagnetic"}, "notes_on_the_results": {"notes": ["The remaining notes are on the crystal's structure and ground state.", "The electrons with a U may settle in several states, and this is the lowest that a search found in this cell."]}, "run_times": {"this_property": ["Our DFT code, r²SCAN+U single point with density of states (26 atoms, 80 k-points, 560-point k-mesh for the density of states, spin-polarised): 1.8 min on 16 vCPUs (AMD EPYC)."]}}